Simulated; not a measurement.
{"formula": "ZrRuRhZn", "space_group": "Pmmm", "property": "Mössbauer parameters", "of": {"nucleus": "99Ru"}, "method": {"name": "r²SCAN", "program": "dft", "known_error": "In our tests its isomer shifts missed 11 measured ones by 0.06 mm/s on average, of a range of 1.9."}, "notes": ["The parameters are for atoms at rest. Velocities are for the γ ray of 89.4 keV. The coupling is eQVzz, for the excited level's tabulated quadrupole moment Q of +231 mb (Stone, IAEA, INDC(NDS)-0833, 2021).", "The isomer shift is against Ru metal, from the density at the nucleus by a straight line that is fitted to the measured shifts of 11 sites. Four of those are complex ions, which we calculated in salts of our own choice. We haven't compared this nucleus's calculated couplings with measured ones."], "structure": {"cell": {"a": 3.351, "b": 4.249, "c": 4.268}, "sites": [["Zr", "1a", 0, 0, 0], ["Ru", "1f", 0.5, 0.5, 0], ["Rh", "1d", 0.5, 0, 0.5], ["Zn", "1g", 0, 0.5, 0.5]], "relaxed_in": "r²SCAN", "starting_structure": "a calculated one from the Alexandria database"}, "values": {"sites": {"Ru": {"isomer_shift_mm_per_s": -0.35, "quadrupole_coupling_mm_per_s": -0.69, "Vzz_1e21_V_per_m2": -8.87, "asymmetry": 0.15, "Vzz_axis": "along c"}}}, "ground_state": {"method": "r²SCAN", "program": "dft", "energy_above_hull_meV_per_atom": 34, "magnetic_order": "none"}, "notes_on_the_results": {"notes": ["By Löwdin's projections, Ru's d orbitals hold 7.65 electrons, and dxy + dx²−y² − (dxz + dyz)/2 − dz² is −0.11, with z along the axis of Vzz. These counts move charge from anions to cations, so they compare only between sites with like neighbours, and to about 0.03 electron. A positive imbalance makes Vzz more positive, but uneven p orbitals, which aren't counted, often outweigh it."]}, "run_times": {"this_property": ["r²SCAN single point with electric field gradients, 2 runs (4 atoms): 14 s (6,272 k-points) and 31 s (16,416 k-points) on 16 vCPUs (AMD EPYC).", "r²SCAN single point (4 atoms, 3,388 k-points): 40 s on 4 vCPUs (AMD EPYC).", "Together these used 15 vCPU-minutes."]}}